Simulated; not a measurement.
{"series": "The residual resistivity of W (bcc) with Pd on sites of W", "what_changes": "their number", "about": "These values are gathered from the members' own records, and the series may have further members that aren't given here. A pair of members is compared in the methods that have both. The methods disagree on it if two put it in opposite orders, each by more than any stated margin, and it's otherwise too close to tell if one is within that margin. Signs are counted likewise. A percentage is null where the mean size is within the margin. Agreement between methods doesn't show that they're right.", "quantities": [{"quantity": "the residual resistivity, in µΩ·cm", "methods_and_checks": ["The Kubo–Greenwood formula on plane-wave DFT in VASP, with our own extrapolation from an added scattering rate η to none, in three random supercells of about 200 sites, with their atoms at rest after relaxations by a learned potential and then PBEsol. The cells' scatter leaves a value unsure by several per cent or more, in all the methods alike, so close members' order is unsure. We didn't calculate whether a crystal would hold so much disorder. We compared about 680 of our results with about 3 defects for each 100 sites, in PBEsol, with the dilute limit by another method and program, which they needn't match exactly. In hosts with ample carriers, about 530 defects with no spin gave a median of 0.99 times that limit, with four fifths between 0.78 and 1.22 times, and all between 0.3 and 2.5. Another 70 weak scatterers, whose limit is under 5 µΩ·cm, gave 0.8 to 2.3 times, and 34 that were run with spin 0.2 to 1.9. In semimetals and other hosts with few carriers, 46 gave 0.1 to 3.3 times. That leaves out the cases that we call unresolved and ten whose guests lay in another place, and no larger amount was compared. The functionals share these errors, so their spread is no bound on them. This method narrowly passed its lab check on crystals. r²SCAN (or PBEsol, for three with moments) was off by a factor of 1.32 on average, where our limit for passing is 1.35, against the measured residual resistivities of 21 crystals with 2 to 26% of vacancies or solutes. It gave 0.6 to 1.3 times the measured value, but 3.5 times for one nitride whose perfect crystal is unstable. It put in the right order all ten pairs that differ only in amount, and whose measured values differ by over 20%. None had interstitials or exchanged atoms, and none was of NiAl, TiN, Ru, Mo, Rh or Ir."], "members": [{"member": "3.0 for each 100 of all its sites", "r²SCAN": 23.7, "PBEsol": 22.9, "LDA": 22.0}, {"member": "12.0 for each 100 of all its sites", "r²SCAN": 67.7, "PBEsol": 65.6, "LDA": 64.5}], "agreement": {"margin": 2.0, "all methods": {"on_each_member's_sign": {"agree": 2, "disagree": 0}, "on_each_pair's_order": {"agree": 1, "disagree": 0}}, "PBEsol against r²SCAN": {"on_each_member's_sign": {"agree": 2, "disagree": 0}, "on_each_pair's_order": {"agree": 1, "disagree": 0}, "mean_difference": -1.45, "mean_absolute_difference_as_percent_of_the_mean_size": 3.2, "mean_absolute_difference_in_changes_between_members_as_percent_of_their_mean_size": 3.0}, "LDA against r²SCAN": {"on_each_member's_sign": {"agree": 2, "disagree": 0}, "on_each_pair's_order": {"agree": 1, "disagree": 0}, "mean_difference": -2.45, "mean_absolute_difference_as_percent_of_the_mean_size": 5.4, "mean_absolute_difference_in_changes_between_members_as_percent_of_their_mean_size": 3.4}}}]}